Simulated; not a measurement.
{"formula": "NbMo3Ga2C2", "space_group": "P3m1", "property": "relaxed structure and formation energy", "method": {"name": "r²SCAN", "program": "dft", "known_error": "On alloys and other crystals with few anions or none in our tests, it missed measured formation enthalpies by 0.05 eV per atom and volumes by 1.5% on average. Its competing phases and elements may have used any of our builds. Put on one zero, their energies agreed within 0.13 meV per atom in nine of ten, but about one magnetic run in fifty ended in another state."}, "notes": ["A learned potential took the relaxation's first steps, and DFT finished it. No distortion of lower symmetry was looked for, except any that an order of spins or orbitals brings, so the crystal may be unstable against one.", "The hull is built from a list of measured and predicted phases of these elements, in the same method. Most of those were relaxed by a learned potential and then loosely by DFT, which in a few left the potential's cell as it was.", "In our tests the cohesive energies of 22 transition metals missed by 0.4 eV per atom on average, and a compound carries its elements' errors in proportion.", "The states at the Fermi level are averaged over about 0.1 eV.", "A label such as Mo1 counts that element's sites, in the structure's order.", "The formation energy is relative to bcc Nb, bcc Mo, α-Ga and graphite.", "Our list of phases has no other structure of this formula, so none was compared."], "values": {"formation_energy_eV_per_atom": -0.244, "energy_above_hull_meV_per_atom": 51, "cohesive_energy_eV_per_atom": 5.77, "band_gap_eV": 0.0, "states_at_fermi_level_per_eV_per_atom": 0.57, "unenhanced_sommerfeld_coefficient_mJ_per_K2_per_mol_of_atoms": 1.34, "density_g_per_cm3": 8.34, "volume_Å3_per_atom": 13.54, "magnetic_order": "none", "dimensions_of_bonding": 3, "is_polar": true, "nearest_neighbours_Å": {"Mo–C": 2.11, "Nb–C": 2.18, "Mo–Ga": 2.73}, "neighbours": {"Nb": "3 C at 2.18 Å, 3 Ga at 2.82 Å, 3 Mo at 2.97 Å and 6 Nb at 3.09 Å", "Mo1 and Mo2": "3 C at 2.12 Å, 3 Ga at 2.73 to 2.74 Å and 9 Mo at 2.90 to 3.09 Å", "Mo3": "3 C at 2.11 Å, 3 Ga at 2.75 Å, 3 Nb at 2.97 Å and 6 Mo at 3.09 Å", "Ga1": "6 Mo (3 at 2.74 and 3 at 2.75 Å) and 6 Ga at 3.09 Å [anticuboctahedron]", "Ga2": "3 Mo at 2.73 Å, 3 Nb at 2.82 Å and 6 Ga at 3.09 Å [anticuboctahedron]", "C1": "6 Mo at 2.12 Å [CMo₆ octahedron, angles 86 to 94°]", "C2": "3 Mo at 2.11 Å and 3 Nb at 2.18 Å [CMo₃Nb₃ octahedron, angles 88 to 94°]"}, "lowest_mixture_of_other_formulas": [{"formula": "MoGa2", "space_group": "Cmcm", "share_of_atoms": 0.312, "formation_energy_eV_per_atom": -0.184, "structure_is_from": "Alexandria"}, {"formula": "MoC", "space_group": "P-6m2", "share_of_atoms": 0.292, "formation_energy_eV_per_atom": -0.159, "structure_is_from": "the Materials Project"}, {"formula": "Nb6C5", "space_group": "C2/m", "share_of_atoms": 0.229, "formation_energy_eV_per_atom": -0.699, "structure_is_from": "the Materials Project"}, {"formula": "Mo3Ga", "space_group": "Pm-3n", "share_of_atoms": 0.167, "formation_energy_eV_per_atom": -0.187, "structure_is_from": "the Materials Project"}], "energy_above_that_mixture_meV_per_atom": 51}, "structure": {"cell": {"a": 3.09, "c": 13.103}, "sites": [["Nb", "1a", 0, 0, 0], ["Mo", "1a", 0, 0, 0.325], ["Mo", "1b", "1/3", "2/3", 0.4997], ["Mo", "1b", "1/3", "2/3", 0.8184], ["Ga", "1a", 0, 0, 0.6585], ["Ga", "1b", "1/3", "2/3", 0.1668], ["C", "1c", "2/3", "1/3", 0.4122], ["C", "1c", "2/3", "1/3", 0.9045]], "relaxed_in": "r²SCAN", "before_relaxation": {"source": "a calculated one from the Open Quantum Materials Database", "space_group": "P3m1", "cell": {"a": 3.105, "c": 13.221}, "sites": [["Nb", "1a", 0, 0, 0], ["Mo", "1a", 0, 0, 0.3244], ["Mo", "1b", "1/3", "2/3", 0.4984], ["Mo", "1b", "1/3", "2/3", 0.8191], ["Ga", "1a", 0, 0, 0.6579], ["Ga", "1b", "1/3", "2/3", 0.1661], ["C", "1c", "2/3", "1/3", 0.4112], ["C", "1c", "2/3", "1/3", 0.9045]]}}, "notes_on_the_results": {"notes": ["Through its 3 C, Nb shares edges with 3 Mo, and corners with 6 Nb (Nb–C–Nb 90°) and 3 Mo. Through their 3 C, Mo1 and Mo2 each share edges with 3 Mo, and corners with 9 Mo (Mo–C–Mo 94 to 180°). Through its 3 C, Mo3 shares edges with 3 Nb, and corners with 3 Nb and 6 Mo (Mo–C–Mo 94°). That count leaves out Ga.", "No lower state came from starting with parallel or opposed spins."]}, "run_times": {"relaxation_and_ground_state": ["The learned potential PET-MAD, first guess at the structure, which DFT may not use (8 atoms): 17 s on 4 vCPUs (AMD EPYC).", "r²SCAN single point, 9 runs (8 atoms): from 9 s (432 k-points, light settings) to 19 s (972 k-points) on 4 vCPUs (AMD EPYC), summing to 2.1 min.", "r²SCAN single point, 3 runs (16 atoms, spin-polarised, light settings): from 14 s (225 k-points) to 24 s (288 k-points) on 16 vCPUs (AMD EPYC), summing to 60 s.", "r²SCAN relaxation, 2 runs (8 atoms): 11 s (972 k-points, 4 steps) and 12 s (432 k-points, 5 steps) on 16 vCPUs (AMD EPYC).", "r²SCAN single point with band energies (8 atoms, 441 k-points, bands at 192 k-points): 27 s on 4 vCPUs (AMD EPYC).", "Together these used 34 vCPU-minutes."]}}